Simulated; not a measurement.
{"material": "Cu2HfIn", "structure_type": "space group Fm-3m", "space_group": "Fm-3m (225)", "method": "Plane-wave PAW DFT, on a perfect, fully ordered crystal. r²SCAN, PBEsol and RPBE each relaxed it at 0 K within its space group, and searched its primitive cell for a lower electronic or magnetic state. Each keeps its own lattice. The main method is r²SCAN, whose lattice and moments any further method takes, with no such search. Spin–orbit coupling is left out unless it's named. The linearised Boltzmann equation was solved with harmonic phonons and their couplings from density-functional perturbation theory. It leaves out thermal expansion, anharmonicity, defects, and scattering by other electrons or by spins. A mean resistivity is that of the mean conductivity. A mean free path is the Fermi surface's ρλ over the resistivity, unless it's weighted by the current.", "lab_check": "This method missed its lab check. At room temperature the main method differed from the measured phonon-limited resistivities of 10 compounds by a factor of 1.6 on average (7 too low). Studies of one compound can differ by 70%. It differed from 16 less certain values, most of which include defects' resistance, by a factor of 1.9 on average (15 too low).", "conventional_cell_by_method": {"r²SCAN": {"a_A": 6.3496}, "PBEsol": {"a_A": 6.3146}, "RPBE": {"a_A": 6.4775}}, "primitive_cell_in_r²SCAN": {"vectors_A": [[0.0, 3.1748, 3.1748], [3.1748, 0.0, 3.1748], [3.1748, 3.1748, 0.0]], "fractional_sites": [["Cu", 0.25, 0.25, 0.25], ["Cu", 0.75, 0.75, 0.75], ["Hf", 0.0, 0.0, 0.0], ["In", 0.5, 0.5, 0.5]]}, "by_method": {"r²SCAN": {"resistivity_uohm_cm": {"295 K": 12.8, "373 K": 16.3, "673 K": 29.5}, "at_295_K": {"mean_free_path_nm": 9.81, "current_weighted_mean_free_path_nm": 10.0}, "on_the_0_K_Fermi_surface": {"electron_phonon_coupling": 0.301, "transport_coupling": 0.35, "log_mean_phonon_meV": 11.7, "squared_plasma_energy_eV2": 31.2}}, "PBEsol": {"resistivity_uohm_cm": {"295 K": 12.7, "373 K": 16.2, "673 K": 29.5}, "at_295_K": {"mean_free_path_nm": 9.67, "current_weighted_mean_free_path_nm": 9.85}, "on_the_0_K_Fermi_surface": {"electron_phonon_coupling": 0.29, "transport_coupling": 0.336, "log_mean_phonon_meV": 11.7, "squared_plasma_energy_eV2": 30.1}}, "RPBE": {"resistivity_uohm_cm": {"295 K": 13.7, "373 K": 17.4, "673 K": 31.7}, "at_295_K": {"mean_free_path_nm": 9.38, "current_weighted_mean_free_path_nm": 9.54}, "on_the_0_K_Fermi_surface": {"electron_phonon_coupling": 0.293, "transport_coupling": 0.333, "log_mean_phonon_meV": 11.0, "squared_plasma_energy_eV2": 28.0}}, "r²SCAN with spin–orbit coupling": {"resistivity_uohm_cm": {"295 K": 13.1, "373 K": 16.7, "673 K": 30.2}, "at_295_K": {"mean_free_path_nm": 9.6, "current_weighted_mean_free_path_nm": 9.8}, "on_the_0_K_Fermi_surface": {"electron_phonon_coupling": 0.305, "transport_coupling": 0.355, "log_mean_phonon_meV": 11.6, "squared_plasma_energy_eV2": 31.0}}}, "mean_resistivity_at_295_K": {"range_across_methods_as_percent_of_their_mean": 7.2, "over_copper's_in_the_same_functional": {"r²SCAN": 7.72, "PBEsol": 7.86, "RPBE": 7.34, "r²SCAN with spin–orbit coupling": 7.89}}, "convergence_in_r²SCAN_at_295_K": {"meshes": {"electrons": [16, 16, 16], "phonons": [4, 4, 4], "scattering": [16, 16, 16]}, "compared_with": {"electrons": [24, 24, 24], "phonons": [6, 6, 6], "scattering": [24, 24, 24]}, "largest_change_of_the_resistivity_along_an_axis_percent": 0.0}, "run_times": ["r²SCAN relaxation of the crystal, with a search for lower electronic states, in the DFT code (4 atoms): 39 s on 32 vCPUs (AMD EPYC 9755).", "PBEsol relaxation of the crystal, with a search for lower electronic states, in the DFT code (4 atoms): 20 s on 32 vCPUs (AMD EPYC).", "RPBE relaxation of the crystal, with a search for lower electronic states, in the DFT code (4 atoms): 35 s on 32 vCPUs (AMD EPYC 9755).", "r²SCAN phonons and phonon-limited resistivity, in the DFT code, 2 runs (4 atoms): 50 to 51 s each on one H100.", "PBEsol phonons and phonon-limited resistivity, in the DFT code (4 atoms): 503 s on 32 vCPUs (AMD EPYC 9755).", "RPBE phonons and phonon-limited resistivity, in the DFT code (4 atoms): 537 s on 32 vCPUs (AMD EPYC 9755).", "r²SCAN with spin–orbit coupling phonons and phonon-limited resistivity, in the DFT code, 2 runs (4 atoms): 126 to 146 s each on one H100.", "PBEsol phonons and phonon-limited resistivity, in the DFT code (4 atoms): 47 s on one H100.", "RPBE phonons and phonon-limited resistivity, in the DFT code (4 atoms): 48 s on one H100.", "r²SCAN phonons and phonon-limited resistivity, in the DFT code (4 atoms): 2,072 s on 32 vCPUs (Intel Xeon)."]}